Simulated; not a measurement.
{"formula": "InGa7As8", "space_group": "F-43m", "property": "Bader charges", "method": {"name": "r²SCAN, with Bader's analysis of the density", "program": "our DFT code", "known_error": "In our tests on over 100 crystals, our DFT code's and VASP's mean charges of an element differed by 0.01 e in the median, and by about 0.3 e at most, in perchlorates, where our DFT code's match a calculation with all the electrons."}, "notes": ["A Bader charge is not an oxidation state: in a salt it's usually smaller, and in an alloy it also counts how the atoms share the space.", "Our own script averages the atoms' charges, and gives any maximum of the density on a bond between two like atoms of a non-metal or metalloid to those atoms."], "structure": {"cell": {"a": 11.448}, "sites": [["In", "4a", 0, 0, 0], ["Ga", "4b", 0.5, 0.5, 0.5], ["Ga", "24g", 0.0001, 0.25, 0.25], ["As", "16e", 0.1298, 0.1298, 0.1298], ["As", "16e", 0.625, 0.625, 0.625]], "relaxed_in": "r²SCAN", "starting_structure": "an ordered model of a disordered alloy, made by putting other elements into a structure from the Materials Project or the Crystallography Open Database and relaxing it with the learned potential PET-OMat"}, "values": {"mean_charges_e": {"In": 0.81, "Ga": 0.76, "As": -0.77}, "mean_basin_volumes_Å3": {"In": 21.9, "Ga": 16.9, "As": 29.3}}, "ground_state": {"method": "r²SCAN", "program": "our DFT code", "energy_above_hull_meV_per_atom": 14, "magnetic_order": "none"}, "notes_on_the_results": {"notes": ["The remaining notes are on the crystal's structure and ground state.", "At its size, the gap in r²SCAN is typically 20 to 40% too narrow, by our tests, and can be under half the real one."]}, "run_times": {"this_property": ["Our DFT code, r²SCAN single point with Bader charges (16 atoms, 5×5×5 k-mesh): 34 s on 4 vCPUs (Intel Xeon)."]}}